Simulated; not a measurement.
{"formula": "Mg2SiSe4", "space_group": "I-42m", "property": "band gap under pressure", "method": {"name": "r²SCAN+rVV10, from cells of slightly less and more volume with the shape and atoms relaxed, at 0 K", "program": "dft", "known_error": "In our tests of r²SCAN on nine mostly stiff crystals without moments, the gap's dE/d ln V was on average 1.0 eV from the measured one and its dE/dP 7 meV per GPa, though a soft crystal's error per GPa can be many times that."}, "notes": ["The remaining notes are on the crystal's structure and ground state.", "The gap in r²SCAN+rVV10 is typically 20 to 30% too narrow, by our tests."], "caution": "Some of these results are doubtful; see the notes after them.", "structure": {"cell": {"a": 6.131, "c": 9.887}, "sites": [["Mg", "4d", 0, 0.5, 0.25], ["Si", "2a", 0, 0, 0], ["Se", "8i", 0.2298, 0.2298, 0.1111]], "relaxed_in": "r²SCAN+rVV10", "starting_structure": "a calculated one from the Alexandria database"}, "values": {"gap_slope_with_pressure_meV_per_GPa": -14.8, "gap_slope_with_log_volume_eV": 0.49, "least_direct_gap_slope_with_log_volume_eV": null, "hydrostatic_bulk_modulus_GPa": 33.4}, "ground_state": {"method": "r²SCAN+rVV10", "program": "dft", "energy_above_hull_meV_per_atom": 53, "band_gap_eV": 3.25, "magnetic_order": "none"}, "notes_on_the_results": {"notes": ["With 2% less and more volume (steps of 0.02 in ln V), and the shape and atoms relaxed, the pressure changes by +0.69 and −0.64 GPa, which is a bulk modulus of 33.4 GPa. Each 1% of volume changes a by 0.29% and c by 0.42%.", "The r²SCAN+rVV10 gap changes by −10 meV when squeezed and by +9 meV when stretched, so dE/d ln V is 0.49 eV and dE/dP is −14.8 meV per GPa.", "The least direct gap changes by −10 meV when squeezed and by −67 meV when stretched. Those make no single slope. The squeezed side alone gives a dE/d ln V of 0.50 eV and the stretched side −3.34, and neither counts as a result.", "A slope of under 1 eV in the volume is within the method's error, so even its sign is unsure.", "The remaining notes are on the crystal's structure and ground state.", "The crystal lies 53 meV per atom above another structure of this formula, one from the Materials Project in space group Pnma."]}, "run_times": {"this_property": ["r²SCAN+rVV10 relaxation in a fixed cell, 5 runs (7 atoms, 200 k-points): from 5 s (2 steps) to 12 s (4 steps) on 16 vCPUs, summing to 39 s.", "r²SCAN+rVV10 relaxation in a fixed cell, 2 runs (7 atoms, 200 k-points, 3 steps): 18 to 27 s each on 4 vCPUs (AMD EPYC).", "r²SCAN+rVV10 single point with band energies, 3 runs (7 atoms, 75 k-points, bands at 38 k-points): 10 to 11 s each on 4 vCPUs (AMD EPYC), summing to 32 s.", "Together these used 16 vCPU-minutes."]}}